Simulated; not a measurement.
{"formula": "Ga2Te2Se", "space_group": "Cc", "property": "Raman spectrum", "method": {"name": "harmonic modes at Γ, from force constants by displacements in r²SCAN+rVV10, and Born charges and Raman tensors by perturbation theory in r²SCAN, with Placzek's formula for a powder's areas at 532 nm and 300 K, off resonance", "program": "The DFT code, with our own scripts for the modes, their symmetries and their areas", "known_error": "In our tests on 40 insulators, half of 110 measured Raman lines were met within 1.4%, and nine in ten within 7%; the line of largest area was the one that is measured strongest in 8 of 10 crystals (whose spectra we took from memory), and no efficiency was set against a measured one."}, "notes": ["Strongest means of largest area. Widths aren't calculated, and a narrow line may stand taller.", "Only a few kinds of bond are examined in naming a mode's motion, so it may also stretch others.", "Stability away from Γ wasn't calculated.", "The values leave out spin–orbit coupling.", "The remaining notes are on the crystal's structure and ground state.", "The gap in r²SCAN+rVV10 is typically 20 to 30% too narrow, by our tests.", "With spin–orbit coupling a gap in r²SCAN+rVV10 is usually too narrow, so it needn't be nearer the real one than the gap without."], "caution": "Some of these results are doubtful; see the notes after them.", "values": {"lines_allowed_by_symmetry": 27, "strongest_line_cm-1": 127, "strongest_line_percent_of_area": 47, "strongest_line_efficiency_1e-9_per_cm_per_sr": 6900, "total_efficiency_1e-9_per_cm_per_sr": 15000, "lines": [{"frequency_cm-1": 41, "symmetry": "A′", "area_percent_of_strongest": null, "kinetic_energy_and_motion": "Te 39%, Se 34%, Ga 27%"}, {"frequency_cm-1": 43, "symmetry": "A″", "area_percent_of_strongest": null, "kinetic_energy_and_motion": "Te 45%, Se 31%, Ga 24%"}, {"frequency_cm-1": 57, "symmetry": "A″", "area_percent_of_strongest": 4, "kinetic_energy_and_motion": "Se 48%, Te 30%, Ga 22%"}, {"frequency_cm-1": 57, "symmetry": "A′", "area_percent_of_strongest": 11, "kinetic_energy_and_motion": "Se 59%, Te 23%, Ga 18%; turns Ga₂Se groups"}, {"frequency_cm-1": 65, "symmetry": "A″", "area_percent_of_strongest": 2, "kinetic_energy_and_motion": "Te 55%, Ga 34%"}, {"frequency_cm-1": 69, "symmetry": "A′", "area_percent_of_strongest": 24, "kinetic_energy_and_motion": "Te 65%, Ga 28%"}, {"frequency_cm-1": 79, "symmetry": "A′", "area_percent_of_strongest": 7, "kinetic_energy_and_motion": "Te 57%, Ga 33%"}, {"frequency_cm-1": 86, "symmetry": "A″", "area_percent_of_strongest": 4, "kinetic_energy_and_motion": "Te 43%, Se 39%, Ga 19%"}, {"frequency_cm-1": 91, "symmetry": "A″", "area_percent_of_strongest": "<1", "kinetic_energy_and_motion": "Te 54%, Ga 29%, Se 16%"}, {"frequency_cm-1": 92, "symmetry": "A′", "area_percent_of_strongest": 24, "kinetic_energy_and_motion": "Te 61%, Ga 29%"}, {"frequency_cm-1": 105, "symmetry": "A″", "area_percent_of_strongest": 10, "kinetic_energy_and_motion": "Te 57%, Ga 31%"}, {"frequency_cm-1": 127, "symmetry": "A′", "area_percent_of_strongest": 100, "kinetic_energy_and_motion": "Te 41%, Se 40%, Ga 20%"}, {"frequency_cm-1": 151, "symmetry": "A″", "area_percent_of_strongest": 2, "kinetic_energy_and_motion": "Te 74%, Se 18%"}, {"frequency_cm-1": 154, "symmetry": "A″", "area_percent_of_strongest": "<1", "kinetic_energy_and_motion": "Te 68%, Se 24%"}, {"frequency_cm-1": 157, "symmetry": "A′", "area_percent_of_strongest": 4, "kinetic_energy_and_motion": "Te 66%, Se 23%"}, {"frequency_cm-1": 174, "symmetry": "A′", "area_percent_of_strongest": 4, "kinetic_energy_and_motion": "Ga 51%, Te 45%; stretches Ga–Te"}, {"frequency_cm-1": 177, "symmetry": "A′", "area_percent_of_strongest": 2, "kinetic_energy_and_motion": "Ga 63%, Te 36%; stretches Ga–Te"}, {"frequency_cm-1": 178, "symmetry": "A″", "area_percent_of_strongest": 2, "kinetic_energy_and_motion": "Ga 60%, Te 39%; stretches Ga–Te"}, {"frequency_cm-1": 182, "symmetry": "A″", "area_percent_of_strongest": "<1", "kinetic_energy_and_motion": "Ga 66%, Te 33%; stretches Ga–Te"}, {"frequency_cm-1": 195, "symmetry": "A′", "area_percent_of_strongest": 1, "kinetic_energy_and_motion": "Ga 65%, Te 35%; stretches Ga–Te"}, {"frequency_cm-1": 198, "symmetry": "A″", "area_percent_of_strongest": 2, "kinetic_energy_and_motion": "Ga 73%, Te 26%; stretches Ga–Te"}, {"frequency_cm-1": 202, "symmetry": "A′", "area_percent_of_strongest": 1, "kinetic_energy_and_motion": "Ga 78%, Te 22%; stretches Ga–Te"}, {"frequency_cm-1": 204, "symmetry": "A″", "area_percent_of_strongest": "<1", "kinetic_energy_and_motion": "Ga 82%, Te 17%; stretches Ga–Te"}, {"frequency_cm-1": 262, "symmetry": "A″", "area_percent_of_strongest": "<1", "kinetic_energy_and_motion": "Ga 54%, Se 45%; stretches Ga–Se antisymmetrically"}, {"frequency_cm-1": 263, "symmetry": "A′", "area_percent_of_strongest": "<1", "kinetic_energy_and_motion": "Ga 53%, Se 45%; stretches Ga–Se antisymmetrically"}, {"frequency_cm-1": 269, "symmetry": "A″", "area_percent_of_strongest": 2, "kinetic_energy_and_motion": "Ga 62%, Se 35%; stretches Ga–Se"}, {"frequency_cm-1": 273, "symmetry": "A′", "area_percent_of_strongest": 4, "kinetic_energy_and_motion": "Ga 66%, Se 32%; stretches Ga–Se symmetrically"}], "optical_modes_by_where_symmetry_allows_them": {"Raman and infrared": "13A′ + 14A″"}, "mean_electronic_permittivity": 8.19}, "structure": {"cell": {"a": 12.297, "b": 7.06, "c": 7.907, "beta": 120.76}, "sites": [["Ga", "4a", 0, 0.057, 0], ["Ga", "4a", 0.1551, 0.3948, 0.4973], ["Te", "4a", 0.0133, 0.4159, 0.1093], ["Te", "4a", 0.3562, 0.3877, 0.1137], ["Se", "4a", 0.1992, 0.0888, 0.6331]], "relaxed_in": "r²SCAN+rVV10", "starting_structure": "a calculated one from the Open Quantum Materials Database"}, "ground_state": {"method": "r²SCAN+rVV10", "program": "dft", "energy_above_hull_meV_per_atom": 15, "magnetic_order": "none"}, "notes_on_the_results": {"notes": ["Its lines under 50 cm⁻¹ aren't counted among the strongest, in the shares or in the efficiencies. They lie close to the laser's own line, and their areas go nearly as the inverse square of an unsure frequency. As calculated, and in percent of the strongest line above 50 cm⁻¹, those areas are 25 at 41 and 2 at 43 cm⁻¹.", "In the vibration at 127 cm⁻¹, with the largest move of an atom taken as 0.1 Å, the first-order changes of length include +0.02 Å for Ga–Se (2.35 Å long) and +0.02 to +0.08 Å for Ga–Te (2.64 to 2.68 Å long, and changing most at 2.68).", "For the three strongest lines above 50 cm⁻¹, the sites with at least 15% of the kinetic energy are: Se (40%), Te1 (23%) and Te2 (18%) in the A′ line at 127 cm⁻¹; Te1 (37%), Te2 (24%) and Ga1 (16%) in the A′ line at 92 cm⁻¹; Te2 (37%), Te1 (28%) and Ga2 (21%) in the A′ line at 69 cm⁻¹. An element's sites are numbered in the structure's order.", "With a least direct gap of only 1.47 eV in r²SCAN+rVV10, the Raman strengths are rough, and in our test a gap of 1.2 eV gave ZnO the wrong strongest line. They grow fast as a gap narrows, so any error in the gap shows in them, and a laser of 2.33 eV that is near the real gap, or above it, gives other strengths, by resonance.", "Polar modes are given at their transverse frequencies, with only the Raman area that is scattered within about 15 cm⁻¹ of those. Their longitudinal and oblique waves scatter at other frequencies, up to 280 cm⁻¹, and are left out of the lines, the total and the shares."]}, "run_times": {"this_property": ["r²SCAN+rVV10 finite-difference Γ-point phonons with their ground state (10 atoms, 100 k-points): 4.3 min on 16 vCPUs (Intel Xeon).", "r²SCAN DFPT permittivity and Born charges with their ground state (10 atoms, 100 k-points, further k-points of its own for the field's response): 96 s on 16 vCPUs (AMD EPYC).", "r²SCAN DFPT Raman tensors and χ⁽²⁾ with their ground state (10 atoms, 48 k-points, 6×6×6 k-mesh for the density and further k-points of its own for the field's response): 40 min on 16 vCPUs (Intel Xeon).", "Together these used 12 vCPU-hours."]}}